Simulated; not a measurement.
{"formula": "Zr2Ni3RhSi4", "space_group": "P-4m2", "property": "Bader charges", "method": {"name": "r²SCAN, with Bader's analysis of the density", "program": "our DFT code", "known_error": "In our tests on over 100 crystals, our DFT code's and VASP's mean charges of an element differed by 0.01 e in the median, and by about 0.3 e at most, in perchlorates, where our DFT code's match a calculation with all the electrons."}, "notes": ["Sites are numbered by element in the order of the structure's list, and are given only where an element's atoms differ by 0.05 e or more.", "A Bader charge is not an oxidation state: in a salt it's usually smaller, and in an alloy it also counts how the atoms share the space.", "Our own script averages the atoms' charges, and gives any maximum of the density on a bond between two like atoms of a non-metal or metalloid to those atoms.", "Electrons between the atoms, as in an electride, count as an atom's unless the density has a maximum there."], "caution": "The crystal's structure or ground state is in some doubt; see the notes after the results.", "structure": {"cell": {"a": 3.849, "c": 9.388}, "sites": [["Zr", "2g", 0, 0.5, 0.2601], ["Ni", "1a", 0, 0, 0], ["Ni", "2g", 0, 0.5, 0.6225], ["Rh", "1b", 0.5, 0.5, 0], ["Si", "1c", 0.5, 0.5, 0.5], ["Si", "1d", 0, 0, 0.5], ["Si", "2g", 0, 0.5, 0.8581]], "relaxed_in": "r²SCAN", "starting_structure": "a calculated one from the Alexandria database"}, "values": {"mean_charges_e": {"Zr": 1.7, "Ni": -1.08, "Rh": -1.39, "Si": 0.31}, "charges_of_unlike_sites_e": {"Ni1": -0.42, "Ni2": -1.41, "Si1": 0.36, "Si2": 0.36, "Si3": 0.25}, "mean_basin_volumes_Å3": {"Zr": 13.7, "Ni": 14.2, "Rh": 18.7, "Si": 12.6}}, "ground_state": {"method": "r²SCAN", "program": "our DFT code", "energy_above_hull_meV_per_atom": 10, "magnetic_order": "antiferromagnetic"}, "notes_on_the_results": {"notes": ["The remaining notes are on the crystal's structure and ground state.", "Only some starts reach its moments, and DFT often gives such a metal moments that the real one lacks, so this one's may not be real."]}, "run_times": {"this_property": ["Our DFT code, r²SCAN single point with Bader charges (20 atoms, 400 k-points, spin-polarised): 61 s on 16 vCPUs (AMD EPYC)."]}}